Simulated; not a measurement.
{"formula": "Ru5AlGe4", "space_group": "P4/mmm", "property": "optical response and colour of a metal", "method": {"name": "r²SCAN", "program": "our DFT code", "known_error": "In our tests on 21 metals, its reflectance near 633 nm missed the measured one by 4 percentage points in the median, but by 19 to 28 in copper, TiN and AuAl₂, and in an earlier test by 38 in VN."}, "notes": ["The spectrum is that of independent particles, without local fields or spin–orbit coupling. The free electrons' damping isn't calculated, but taken as 0.1 eV. The transitions between bands are smeared by 0.1 eV, and their lifetimes, which would smooth peaks and dips, are left out.", "A reflectance is a flat surface's at normal incidence, and the colour is that of its mirror reflection in daylight. They and ε are means over polarisations. The film is free-standing and has that mean ε, and the sunlight is AM1.5G. The sphere is far smaller than the wavelength, and a value for a range is a mean over photon energy. The dip is the lowest clear local minimum from 390 to 750 nm, and its place is only rough.", "The lowest plasmon is taken as the first energy at which ε₁ rises through zero with an ε₂ under 2, or under 5 if that zero is sharp. The strongest peak of energy loss can lie far higher. Over 8 eV ε₁ often grazes zero, so the plasmon can be many eV wide, and another zero could have counted. Its energy hasn't been tested against measurement."], "structure": {"cell": {"a": 3.002, "c": 14.986}, "sites": [["Ru", "1a", 0, 0, 0], ["Ru", "2g", 0, 0, 0.1997], ["Ru", "2g", 0, 0, 0.3977], ["Al", "1d", 0.5, 0.5, 0.5], ["Ge", "2h", 0.5, 0.5, 0.1013], ["Ge", "2h", 0.5, 0.5, 0.3048]], "relaxed_in": "r²SCAN", "starting_structure": "a calculated one from the Alexandria database"}, "values": {"unscreened_plasma_energy_of_free_electrons_eV": 5.97, "least_unscreened_plasma_energy_over_polarisations_eV": 4.88, "polarisation_of_plasmon_and_onset": "across c", "lowest_plasmon_eV": 22.81, "interband_onset_eV": null, "reflectance_percent": {"450 nm": 51, "550 nm": 44, "633 nm": 42, "650 nm": 42}, "permittivity_at_633_nm": {"ε1": 6.1, "ε2": 14}, "dip_in_reflectance": {"wavelength_nm": 700, "reflectance_percent": 41}, "interband_ε2": {"0.5 eV": 28, "0.75 eV": 11, "1 eV": 8.8, "1.25 eV": 12, "1.5 eV": 12, "2 eV": 13, "3 eV": 16, "5 eV": 6.8}, "colour_CIELAB": {"L*": 72, "a*": 0, "b*": -6, "C*": 6}, "sunlight_absorbed_by_an_opaque_piece_percent": 44, "daylight_through_a_10_nm_film_percent": 28, "width_of_hyperbolic_range_eV": 0.0, "absorption_of_a_small_sphere_in_water_um2_per_um3": {"400 to 700 nm": 12, "700 to 1350 nm": 8.9}, "mean_interband_ε2_from_800_to_2500_nm": 12}, "ground_state": {"method": "r²SCAN", "program": "our DFT code", "energy_above_hull_meV_per_atom": 24, "magnetic_order": "none"}, "repeats": [{"of": "a metal's optical spectrum", "report": ["Where the record gives no value, any figure that this repeat has for it isn't a value either.", "Optical spectrum by independent particles, in VASP with r²SCAN, on the structure that r²SCAN relaxed in our DFT code, without local fields or spin–orbit coupling. It takes from our DFT code what the highest bands add to ε₁. The free electrons' damping isn't calculated, but taken as 0.1 eV. VASP smears the transitions by 0.25 eV, against 0.1 in our DFT code, so more of the lowest ones' absorption can show at 0.5 eV.", "The free electrons' plasma energy is 5.62 eV (6.4 across c and 3.7 along c). The plasmon is given for light polarised across c, where the crystal conducts best. That polarisation's ε₁ first rises through zero at 1.58 eV, but with an ε₂ of 9.1 that is too damped to count as a plasmon. The lowest zero that is sharp, or has little loss, is the plasmon at 22.78 eV.", "The transitions between bands give a mean ε₂ of 57 at 0.5 eV, 11 at 1 eV, 13 at 2 eV, 16 at 3 eV and 7.0 at 5 eV. Up to 8 eV, it has peaks of 19 at 2.7 eV and 13 at 7.2 eV. For light polarised across c, their ε₂ is already over 1 at 0.3 eV, the lowest energy that is looked at, so no onset is given. A clear window, in which it stays under 1 just above the plasmon, is looked for only where the plasmon lies under 5 eV.", "At 633 nm (1.96 eV) the mean ε is 5.8 + 13i, which carries no surface plasmon at this wavelength, so that the quality −ε₁/ε₂ counts as 0, and a flat surface reflects 42%, as a mean over polarisations. By axis it reflects 40% across c and 46% along c, a contrast of 6 points.", "It reflects 50% at 450 nm, 44% at 550 nm and 42% at 650 nm, with a dip to 42% at 663 nm. In daylight that is a lightness L* of 73, with a* = −1 (red is positive and green negative) and b* = −5 (yellow is positive and blue negative), for a chroma of 5.", "An opaque piece absorbs 43% of sunlight (AM1.5G), and a free film 10 nm thick, with its ε averaged over directions, would pass 28% of daylight.", "A sphere of it in water, far smaller than the wavelength, has a cross-section for absorption, in μm² for each μm³, of 12 from 400 to 700 nm and 8.8 from 700 to 1350 nm, as means over photon energy. Between 0.5 and 5 eV its most prominent peak is at 4.78 eV, where it is 53 and ε is 0.48 + 7.0i. The sphere's plasmon needs ε₁ near −3.5 and a small ε₂.", "From 800 to 2500 nm the transitions between bands give a mean ε₂ of 16. Within that range their ε₂ is 57 at 0.5 eV, 15 at 0.75 eV, 11 at 1 eV, 11 at 1.25 eV and 12 at 1.5 eV.", "From 1.25 eV to 1.49 eV, ε₁ is negative for one polarisation and positive for another, and that is the widest of several such stretches. But to count as hyperbolic it has to be larger in size than ε₂ in both, and no such range is 0.05 eV wide. Within that stretch it comes nearest at 1.34 eV, where ε is −8.5 + 8.0i across c and 0.48 + 23i along c.", "These values are from the mean of the spectra on several k-meshes, whose plasma energies are 5.4, 5.7 and 5.7 eV."]}], "notes_on_the_results": {"notes": ["The free electrons' plasma energy is 5.97 eV (6.5 across c and 4.9 along c). The plasmon is given for light polarised across c, where the crystal conducts best. That polarisation's ε₁ first rises through zero at 1.54 eV, but with an ε₂ of 8.6 that is too damped to count as a plasmon. The lowest zero that is sharp, or has little loss, is the plasmon at 22.81 eV.", "Up to 8 eV, the mean ε₂ of the transitions between bands has local peaks of 21 at 2.6 eV and 14 at 7.2 eV. For light polarised across c, the ε₂ of the transitions between bands is already over 1 at 0.3 eV, the lowest energy that is looked at, so no onset is given. A clear window, in which it stays under 1 just above the plasmon, is looked for only where the plasmon lies under 5 eV.", "At 633 nm, depending on the polarisation, it reflects 40% across c and 46% along c, a contrast of 6 points.", "Between 0.5 and 5 eV, a small sphere of it in water absorbs with its most prominent peak at 4.88 eV, where its cross-section for each volume is 54 μm² per μm³ and ε is 0.54 + 7.4i for the polarisation that absorbs most. The sphere's plasmon needs ε₁ near −3.5 and a small ε₂.", "From 1.11 eV to 1.36 eV, ε₁ is negative for one polarisation and positive for another, and that is the widest of several such stretches. But to count as hyperbolic it has to be larger in size than ε₂ in both, and no such range is 0.05 eV wide. Within that stretch it comes nearest at 1.24 eV, where ε is −12 + 7.4i across c and 5.3 + 25i along c."]}, "run_times": {"this_property": ["Our DFT code, r²SCAN single point with independent-particle optics (10 atoms, 392 k-points, 138 bands, k·p interpolation between the k-points): 1.7 min on 4 vCPUs (AMD EPYC)."]}}